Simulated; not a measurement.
{"formula": "Ta3FeN", "space_group": "Cmcm", "property": "magnetic ground state among collinear orders", "method": {"name": "r²SCAN", "program": "dft", "known_error": "On metals of V to Ni other than oxides and halides in our tests, it told rightly whether a magnet has a net moment or is an antiferromagnet in 82 of 96, made strong magnets' net moments 14% too large on average, and gave moments to 13 of 22 that have no magnetic order. Its competing phases and elements may have used any of our builds. Put on one zero, their energies agreed within 0.13 meV per atom in nine of ten, but about one magnetic run in fifty ended in another state."}, "notes": ["The moments are spins alone, and a site's is that within a sphere whose radius is about 0.4 of its atom's shortest bond.", "A label such as Ta1 counts that element's sites, in the structure's order.", "The values with spin–orbit coupling rest on a further run, with no atom moved and the spins started along c. All the others leave it out.", "Plain r²SCAN's moments in the antiferromagnetic metals that we tested were about right where the measured ones are large, but 1 to 2 μB too high where those are about 2 μB or less. Plain r²SCAN also gives moments, small or large, to many metals that have no magnetic order."], "caution": "Some of these results are doubtful; see the notes after them.", "values": {"magnetic_order": "antiferromagnetic", "kind_of_order_is_decided_in_this_method": true, "net_moment_μB_per_formula_unit": 0.0, "site_moments_μB": {"Ta1": [0.05, -0.05], "Fe": [1.73, -1.73]}, "with_spin_orbit": {"sizes_of_spin_moments_μB": {"Fe": 1.74}}, "without_it_on_the_same_k_points": {"sizes_of_spin_moments_μB": {"Fe": 1.76}}, "list_of_orders": [{"order": "the ground state's order (spins opposed in none of the Fe–Fe pairs at 3.12 Å, none at 4.43 Å and all at 5.55 Å)", "energy_meV_per_magnetic_atom": -17.8}, {"order": "parallel spins", "energy_meV_per_magnetic_atom": 0}, {"order": "spins opposed in none of the Fe–Fe pairs at 3.12 Å, half at 4.43 Å and all at 5.55 Å", "energy_meV_per_magnetic_atom": 8.3}, {"order": "spins opposed in none of the Fe–Fe pairs at 3.12 Å, half at 4.43 Å and none at 5.55 Å", "energy_meV_per_magnetic_atom": 22}, {"order": "spins opposed in all of the Fe–Fe pairs at 3.12 Å, half at 4.43 Å and half at 5.55 Å", "energy_meV_per_magnetic_atom": 70}]}, "structure": {"cell": {"a": 3.117, "b": 10.674, "c": 8.282}, "sites": [["Ta", "4c", 0, 0.0572, 0.25], ["Ta", "8f", 0, 0.3623, 0.0548], ["Fe", "4c", 0, 0.7445, 0.25], ["N", "4a", 0, 0, 0]], "relaxed_in": "r²SCAN", "starting_structure": "a calculated one from the Alexandria database"}, "ground_state": {"method": "r²SCAN", "program": "dft", "energy_above_hull_meV_per_atom": 74}, "notes_on_the_results": {"notes": ["By their coarse meshes of k-points, the list's energies can be several meV off.", "Spins are parallel out to 4.43 Å, and opposed in all of the Fe–Fe pairs at 5.56 Å and in none at 6.24 Å. The spins form alternating (010) layers, 5.3 Å apart.", "This is the lowest state found from 17 collinear starts. The list's distances and energies, per Fe, are from rougher runs with fewer k-points, on the structure relaxed from parallel spins. With the two compared states relaxed and with the full k-points, this state lies 17.6 meV per Fe below parallel spins. The list leaves out further states, from +33 up."]}}